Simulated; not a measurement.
{"formula": "CaMoO4", "space_group": "I4_1/a", "property": "relaxed structure and ground state", "method": {"name": "PBE+D3", "program": "dft", "in_general": "The crystal is relaxed with density functional theory in a plane-wave PAW code, using PBE+D3, with spin. That is PBE, a GGA functional, with the D3(BJ) correction for dispersion forces. DFT starts from a learned potential's guess (PET-MAD or PET-OMat) where that lies near the starting structure, and from the starting structure too where the guess goes far. A few collinear magnetic orders are tried wherever a moment survives, and the relaxation keeps the starting symmetry unless such an order lowers it. All this is at 0 K, for perfectly ordered crystals, without zero-point energy, spin–orbit coupling or a Hubbard U."}, "structure": {"origin_choice": 2, "cell": {"a": 5.235, "c": 11.433}, "sites": [["Ca", "4a", 0, 0.25, 0.125], ["Mo", "4b", 0, 0.25, 0.625], ["O", "16f", 0.1495, 0.0059, 0.7097]], "relaxed_in": "PBE+D3", "starting_structure": "a measured one from the Crystallography Open Database", "before_relaxation": {"space_group": "I4_1/a", "origin_choice": 2, "cell": {"a": 5.224, "c": 11.428}, "sites": [["Ca", "4a", 0, 0.25, 0.125], ["Mo", "4b", 0, 0.25, 0.625], ["O", "16f", 0.1481, 0.0066, 0.7094]]}}, "values": {"volume_Å3_per_atom": 13.06, "density_g_per_cm3": 4.24, "formation_energy_eV_per_atom": -2.584, "band_gap_eV": 3.37, "least_direct_gap_eV": 3.37, "magnetic_order": "none"}, "measured": ["Measured at 298 K: a = 5.224 Å and c = 11.428 Å (Murai et al., Journal of Mineralogical and Petrological Sciences, 2023; COD 1570754). The relaxed volume is 0.5% larger. In the measured cell, the relaxed fractional coordinates put every atom within 0.01 Å of its measured place."], "notes_on_the_results": {"notes": ["Relaxed CaMoO₄: space group I4_1/a, 12 atoms in the primitive cell, 13.06 Å³ per atom, 4.24 g/cm³", "Neighbours: Ca has 8 O (4 at 2.45 and 4 at 2.47 Å) [CaO₈ triangular dodecahedron]. Mo has 4 O at 1.78 Å [MoO₄ tetrahedron, angles 107 to 114°]. O has 1 Mo at 1.78 Å and 2 Ca at 2.45 and 2.47 Å. The shortest Ca–Mo distance is 3.70 Å, Ca–Ca 3.88 Å and Mo–Mo 3.88 Å.", "Formation energy: −2.584 eV per atom, from fcc Ca (space group Fm-3m), bcc Mo (space group Im-3m) and O₂ molecules.", "Magnetism: no moments survive from a start with parallel spins.", "Band gap (PBE+D3): 3.37 eV, direct, at Γ."]}, "run_times": {"this_calculation": ["PBE+D3 single point, 2 runs (12 atoms): 5 s (75 k-points, spin-polarised) and 10 s (245 k-points) on 4 vCPUs (Intel Xeon).", "PBE+D3 relaxation (12 atoms, 75 k-points, 6 steps): 10 s on 4 vCPUs (Intel Xeon).", "PBE+D3 single point with band energies, 2 runs (12 atoms, 75 k-points): 2 s (bands at 3 k-points) and 6 s (bands at 80 k-points) on 4 vCPUs (Intel Xeon).", "s-dftd3, D3 dispersion energies at several volumes (12 atoms): 1 s on 4 vCPUs (AMD EPYC).", "Together these used 2.3 vCPU-minutes."]}}